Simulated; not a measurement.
{"formula": "C15H19NO3S", "space_group": "P-1", "property": "spin–orbit splittings at the band edges", "method": {"name": "r²SCAN with spin–orbit coupling", "program": "dft", "known_error": "In our tests on 11 semiconductors with no atom heavier than tellurium, r²SCAN's split-off energies were typically 5% under the measured ones (in Carrier and Wei, arXiv:cond-mat/0403409), while its gaps are usually too narrow, and its spin splittings have had only one test against measurement (Sakano et al., arXiv:1205.3005)."}, "notes": ["The bands, and so the gap, were made self-consistent with spin–orbit coupling, with no atom moved.", "The crystal has an inversion, which with time reversal keeps every level twofold, so no band's spins are split.", "Coordinates of k are in the reciprocal axes of the conventional cell.", "The remaining notes are on the crystal's structure and ground state.", "In a crystal of molecules, the gap in r²SCAN+rVV10 was typically 35 to 45% narrower than by G₀W₀ in our tests."], "structure": {"cell": {"a": 7.625, "b": 9.454, "c": 9.601, "alpha": 94.41, "beta": 102.05, "gamma": 97.64}, "sites": [["C", "2i", 0.0183, 0.0173, 0.1954], ["C", "2i", 0.0279, 0.2119, 0.6853], ["C", "2i", 0.0912, 0.9103, 0.2735], ["C", "2i", 0.1323, 0.1317, 0.1622], ["C", "2i", 0.139, 0.1683, 0.5766], ["C", "2i", 0.2027, 0.5438, 0.1204], ["C", "2i", 0.2199, 0.4062, 0.4804], ["C", "2i", 0.2444, 0.8877, 0.9142], ["C", "2i", 0.264, 0.5315, 0.7327], ["C", "2i", 0.2789, 0.9249, 0.3196], ["C", "2i", 0.2811, 0.3011, 0.5877], ["C", "2i", 0.2994, 0.3746, 0.7446], ["C", "2i", 0.3195, 0.1428, 0.21], ["C", "2i", 0.3938, 0.0405, 0.29], ["C", "2i", 0.4848, 0.3739, 0.8399], ["H", "2i", 0.0611, 0.7147, 0.3635], ["H", "2i", 0.0557, 0.141, 0.4682], ["H", "2i", 0.0769, 0.2114, 0.0982], ["H", "2i", 0.0714, 0.3951, 0.4531], ["H", "2i", 0.1131, 0.4886, 0.1801], ["H", "2i", 0.1202, 0.5317, 0.731], ["H", "2i", 0.1686, 0.6508, 0.1056], ["H", "2i", 0.1981, 0.7841, 0.8494], ["H", "2i", 0.2114, 0.882, 1.0192], ["H", "2i", 0.1927, 0.4818, 0.0175], ["H", "2i", 0.2026, 0.0753, 0.608], ["H", "2i", 0.2242, 0.2254, 0.869], ["H", "2i", 0.2711, 0.39, 0.3836], ["H", "2i", 0.335, 0.8436, 0.3818], ["H", "2i", 0.3439, 0.6051, 0.8234], ["H", "2i", 0.3901, 0.9157, 0.9274], ["H", "2i", 0.4056, 0.2323, 0.1825], ["H", "2i", 0.4113, 0.2744, 0.573], ["H", "2i", 0.4604, 0.9506, 0.672], ["O", "2i", 0.1657, 0.998, 0.8425], ["O", "2i", 0.3828, 0.5531, 0.2086], ["O", "2i", 0.4897, 0.6848, 0.0511], ["N", "2i", 0.1623, 0.2949, 0.8071], ["S", "2i", 0.3139, 0.5853, 0.5674]], "relaxed_in": "r²SCAN+rVV10", "starting_structure": "a measured one from the Crystallography Open Database"}, "values": {"r²SCAN_gap_without_the_coupling_eV": 3.82, "r²SCAN_gap_with_the_coupling_eV": 3.82, "valence_top_at": "zone-boundary point k = (−0.5, 0.5, 0.5)", "conduction_bottom_at": "near k = (−0.29, 0.04, 0.29)", "valence_spin_splitting_meV": 0, "valence_spin_splitting_coefficient_α_eV_Å": 0, "conduction_spin_splitting_meV": 0, "conduction_spin_splitting_coefficient_α_eV_Å": 0}, "ground_state": {"method": "r²SCAN+rVV10", "program": "dft", "energy_above_hull_meV_per_atom": 178, "magnetic_order": "none"}, "notes_on_the_results": {"notes": ["Without the coupling, neither edge is a threefold level that lies clear of the other bands, so no split-off energy is given.", "The remaining notes are on the crystal's structure and ground state.", "Its volume ends 7% smaller than in the measured structure from which it began. The calculation leaves out thermal and zero-point expansion."]}, "run_times": {"this_property": ["r²SCAN single point, 2 runs (78 atoms): 8 s (18 k-points) and 16 s (72 k-points) on 16 vCPUs (AMD EPYC).", "r²SCAN single point with band energies, 3 runs (78 atoms, 18 k-points): from 18 s (bands at 52 k-points) to 25 s (bands at 78 k-points) on 16 vCPUs, summing to 62 s.", "r²SCAN+SOC single point with band energies (78 atoms, 18 k-points, with a search for the band edges over many further k-points): 30 s on 16 vCPUs (AMD EPYC).", "Together these used 31 vCPU-minutes."]}}